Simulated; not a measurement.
{"formula": "PdCl2", "space_group": "P2_1/c", "property": "Bader charges", "method": {"name": "r²SCAN+rVV10, with Bader's analysis of the density", "program": "our DFT code", "known_error": "In our tests on over 100 crystals, our DFT code's and VASP's mean charges of an element differed by 0.01 e in the median, and by about 0.3 e at most, in perchlorates, where our DFT code's match a calculation with all the electrons."}, "notes": ["A Bader charge is not an oxidation state: in a salt it's usually smaller, and in an alloy it also counts how the atoms share the space.", "Our own script averages the atoms' charges, and gives any maximum of the density on a bond between two like atoms of a non-metal or metalloid to those atoms."], "caution": "The crystal's structure or ground state is in some doubt; see the notes after the results.", "values": {"mean_charges_e": {"Pd": 0.71, "Cl": -0.35}, "mean_basin_volumes_Å3": {"Pd": 17.7, "Cl": 23.6}}, "structure": {"cell": {"a": 5.518, "b": 3.83, "c": 6.456, "beta": 107.63}, "sites": [["Pd", "2a", 0, 0, 0], ["Cl", "4e", 0.2575, 0.243, 0.8145]], "relaxed_in": "r²SCAN+rVV10", "starting_structure": "a calculated one from the Materials Project"}, "ground_state": {"method": "r²SCAN+rVV10", "program": "our DFT code", "energy_above_hull_meV_per_atom": 0, "magnetic_order": "none"}, "notes_on_the_results": {"notes": ["The remaining notes are on the crystal's structure and ground state.", "In our tests on compounds of Rh, Ir, Pd, Pt or Au with oxygen or a halogen, so narrow a gap in r²SCAN+rVV10 was typically 45 to 65% narrower than HSE06's, which may itself be too wide."]}, "run_times": {"this_property": ["Our DFT code, r²SCAN+rVV10 single point with Bader charges (6 atoms, 294 k-points): 11 s on 4 vCPUs (AMD EPYC)."]}}